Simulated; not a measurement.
{"formula": "Ca2NiPdZn", "space_group": "Imm2", "property": "electric field gradients and quadrupole couplings", "method": {"name": "r²SCAN", "program": "our DFT code", "known_error": "In our tests on 74 crystals, 83 quadrupole couplings of various elements lay typically 10% from the measured ones, and within 25% four times in five, though small ones can be far off."}, "notes": ["The gradients are for atoms at rest. Vzz is the tensor's principal value of largest size. A coupling is the size of eQVzz/h, for the isotope's tabulated quadrupole moment Q (Stone, IAEA, INDC(NDS)-0833, 2021).", "The gradient at Pd is what is left of large parts that cancel. In our repeats of gradients over 0.3 × 10²¹ V/m² that passed our other checks, our DFT code's and VASP's sizes differed by over a quarter at 3 of 36 sites of Pd and 12 of 55 of Pt.", "The gradient at Ni is less sure than the known error says. In our repeats of gradients over 0.3 × 10²¹ V/m² that passed our other checks, our DFT code's and VASP's sizes differed by over a quarter at 17 of 48 sites of Ni and 12 of 44 of Ir, against 4% of all others."], "caution": "Some of these results are doubtful; see the notes after them.", "values": {"sites": {"Ca": {"Vzz_1e21_V_per_m2": -2.24, "asymmetry": 0.94, "isotope": "43Ca", "quadrupole_coupling_size_MHz": 2.21, "highest_NQR_line_MHz": 0.428}, "Ni": {"Vzz_1e21_V_per_m2": -4.49, "asymmetry": 0.61, "isotope": "61Ni", "quadrupole_coupling_size_MHz": 17.6, "highest_NQR_line_MHz": 9.32}, "Pd": {"Vzz_1e21_V_per_m2": -12.8, "asymmetry": 0.69, "isotope": "105Pd", "quadrupole_coupling_size_MHz": 205, "highest_NQR_line_MHz": 57.0}, "Zn": {"Vzz_1e21_V_per_m2": 6.82, "asymmetry": 0.75, "Vzz_axis": "along b", "isotope": "67Zn", "quadrupole_coupling_size_MHz": 20.1, "highest_NQR_line_MHz": 5.55}}}, "structure": {"cell": {"a": 4.176, "b": 8.743, "c": 5.499}, "sites": [["Ca", "4d", 0, 0.3015, 0], ["Ni", "2a", 0, 0, 0.2478], ["Pd", "2a", 0, 0, 0.7339], ["Zn", "2b", 0, 0.5, 0.5161]], "relaxed_in": "r²SCAN", "starting_structure": "a calculated one from the Open Quantum Materials Database"}, "ground_state": {"method": "r²SCAN", "program": "our DFT code", "energy_above_hull_meV_per_atom": 6, "magnetic_order": "none"}, "notes_on_the_results": {"notes": ["At Ca, Ni and Pd, a coarser mesh of k-points may change the gradient by up to a quarter, or by 0.04 × 10²¹ V/m² where it is small.", "Where the asymmetry is near 1, Vzz's sign and axis say little."]}, "run_times": {"this_property": ["Our DFT code, r²SCAN single point with electric field gradients (5 atoms, 4,000 k-points): 29 s on 16 vCPUs (AMD EPYC).", "Our DFT code, r²SCAN single point with electric field gradients (5 atoms, 1,944 k-points): 39 s on 4 vCPUs (AMD EPYC).", "Together these used 10 vCPU-minutes."]}}